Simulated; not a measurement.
{"formula": "K2SnSi3O9", "space_group": "R3", "property": "Bader charges", "method": {"name": "r²SCAN, with Bader's analysis of the density", "program": "our DFT code", "known_error": "In our tests on over 100 crystals, our DFT code's and VASP's mean charges of an element differed by 0.01 e in the median, and by about 0.3 e at most, in perchlorates, where our DFT code's match a calculation with all the electrons."}, "notes": ["Sites are numbered by element in the order of the structure's list, and are given only where an element's atoms differ by 0.05 e or more.", "A Bader charge is not an oxidation state: in a salt it's usually smaller, and in an alloy it also counts how the atoms share the space.", "Our own script averages the atoms' charges, and gives any maximum of the density on a bond between two like atoms of a non-metal or metalloid to those atoms.", "The values leave out spin–orbit coupling.", "The remaining notes are on the crystal's structure and ground state.", "The gap in r²SCAN is typically 20 to 30% too narrow, by our tests."], "values": {"mean_charges_e": {"K": 0.89, "Sn": 2.68, "Si": 3.32, "O": -1.6}, "charges_of_unlike_sites_e": {"O1": -1.7, "O2": -1.56, "O3": -1.55, "O4": -1.7, "O5": -1.56, "O6": -1.56}, "mean_basin_volumes_Å3": {"K": 20.7, "Sn": 9.6, "Si": 2.8, "O": 17.1}}, "structure": {"cell": {"a": 10.186, "c": 14.773}, "sites": [["K", "3a", 0, 0, 0], ["K", "9b", 0.0055, 0.7777, 0.4995], ["Sn", "3a", 0, 0, 0.2722], ["Sn", "3a", 0, 0, 0.7532], ["Si", "9b", 0.0675, 0.3431, 0.3277], ["Si", "9b", 0.1244, 0.3487, 0.8267], ["O", "9b", 0.0257, 0.3462, 0.2206], ["O", "9b", 0.0385, 0.1775, 0.355], ["O", "9b", 0.0721, 0.8855, 0.8359], ["O", "9b", 0.0919, 0.3796, 0.7219], ["O", "9b", 0.1821, 0.1365, 0.1904], ["O", "9b", 0.1904, 0.097, 0.6736]], "relaxed_in": "r²SCAN", "starting_structure": "a calculated one from the Open Quantum Materials Database"}, "ground_state": {"method": "r²SCAN", "program": "our DFT code", "energy_above_hull_meV_per_atom": 0, "magnetic_order": "none"}, "notes_on_the_results": {"notes": ["The basins leave out 4% of the cell, where the density is under 0.001 electrons per bohr³."]}, "run_times": {"this_property": ["Our DFT code, r²SCAN single point with Bader charges (30 atoms, 108 k-points): 20 s on 16 vCPUs (AMD EPYC)."]}}